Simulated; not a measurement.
{"defect": "a vacancy of O", "place": "4.1 Å into the amorphous SiO₂ from interface 2, amorphous ZrO₂ over amorphous SiO₂", "stack": "amorphous ZrO₂ on amorphous SiO₂", "series": ["the O vacancy in a stack of amorphous ZrO₂ on amorphous SiO₂, by its depth at interface 2, amorphous ZrO₂ over amorphous SiO₂"], "model": "The clean cell has 225 atoms and is 11.0 × 11.0 Å in the plane. It repeats 12 Å of amorphous ZrO₂ and 12 Å of amorphous SiO₂, with no vacuum. The periodic stack has 12 Å of amorphous ZrO₂ and 12 Å of amorphous SiO₂, with two abrupt interfaces and no hydrogen. Both glasses were melted and quenched together, with walls to keep their cations from mixing, on the learned potential NEP89, and then annealed on the learned potential PET-MAD, while a restraint kept the layers from polarising along the normal. This one was chosen from 12 that r²SCAN relaxed, by their energies, gaps, built-in fields and odd coordinations. It was made with Hf, of which Zr then replaced all. r²SCAN aged it by keeping whichever of 483 local disturbances lowered it, and relaxed its atoms and its period at a fixed area. It is one model of many possible local structures.", "method": "Plane-wave PAW DFT in our DFT code, with waves that fade out about a cutoff of 510 eV and end at 561, the one k-point (¼, ¼, ¼) and 0.01 eV of Gaussian smearing. The meta-GGA r²SCAN and the screened hybrid HSE06 each relaxed all the atoms, at a fixed lattice. The learned potential PET-MAD, which knows no charge, relaxed 48 starts near this site and proposed 16 forms. Rough neutral single points, and then the relaxed states' orbitals, suggested which charges could be stable with the Fermi level between about -0.5 and 6.7 eV on HSE06's scale below. No charge past ±4 was tried, nor past ±2 in a cell that differs from the clean one only by an O atom or an added H. r²SCAN relaxed the likeliest forms, and some that were built by rule, with the charge +2, +1 or 0. In each charge that it held, it also relaxed any new form among the lowest two that another learned potential found from those forms and 32 or more distortions. That search had two rounds, whose starts and forms are counted together, repeats included. The second had more and other distortions, and handed up to twice as many forms to r²SCAN. HSE06 relaxed the lowest of them and further starts, with the charge +2, +1 or 0. Each charge's lowest state was then solved again, in every functional, with a free spin and a search for lower electronic states. A charge counts only if it stays at the defect. Its periodic images are removed by this study's own solution of Komsa and Pasquarello's model, with a Gaussian charge and a fitted dipole between layers of calculated permittivity, lined up at the far atoms. As a check, HSE06 relaxed each state again in a cell of twice the area, without that search. A layer's band edges are calculated apart, in the same functional on a k-mesh, and lined up by the potential at its inner atoms. They are the bulk material's, and lack a thin layer's confinement, though a monolayer's are those of the lone sheet. A crystal's have r²SCAN's shift from spin–orbit coupling, which nothing else has, and a glass's lie in the tails of its bands. No energy has vibrations or temperature.", "known_errors": "Against 10 measured levels of dangling bonds at Si and SiC under SiO₂, HSE06 was 0.58 eV off on average (28% of the gap). That failed our check, as it did no better between like cases than predicting no change. On Si its +1/0 levels were on average 0.31 eV too low (28%), and its 0/−1 levels 0.13 eV too high (12%). On SiC those of a C adatom over a second-layer C, which may not be the measured centre, were 2.01 eV too high (62%). Against 46 measured levels of main-group defects in bulk crystals, placed in the middle of such stacks' channels, HSE06 gave a value for 43, and was 0.13 eV off on average (7% of the gap). That missed our marks, but beat predicting no change between like cases. Against 24 measured levels of transition metals placed likewise, HSE06 was 0.18 eV off on average (13% of the gap). That passed our check. Against 9 measured levels in insulators, which are less surely assigned, HSE06 gave a value for 7, and was 0.54 eV off on average (8% of the insulator's calculated gap), mostly too low. That missed our marks, but beat predicting no change between like cases. Against 36 measured valence offsets at insulators, HSE06 was 0.73 eV off on average (36% of their size), mostly too low. That missed our marks, but beat predicting no change between like cases. HSE06's isotropic hyperfine couplings were a median of 22% from 9 measured ones. That missed our marks, but beat predicting no change between like cases. A 4×4 k-mesh moved r²SCAN's formation energies of seven defects by up to 0.03 eV (about 1%) in a stack on Si that is 12 Å wide, and a Si vacancy's by 0.18 eV (about 5%) in one of 11 Å. The search for forms had one round unless the method says two, and it can miss a lower one, above all in a glass. After one round, a harder search put some charge over 0.1 eV lower in r²SCAN in 18 of 70 random defects, by 0.55 eV on average (19% of those formation energies) and up to 1.3. After two, a third round did so in 8 of 50 others, by 0.47 eV on average (23% of those formation energies) and up to 1.0. A state with fewer than two unpaired electrons had our DFT code's light search for lower electronic states, and its standard one lowered none of 180 such states. In 139 defects, VASP's r²SCAN levels on the same structures differed by 0.02 eV on average (0.8% of the first layer's HSE06 gap).", "notes": ["A cell of twice the area moves HSE06's energy of charge +2 by -0.23 eV, so the values aren't converged to better than that.", "The defect may have further levels in its own layer's wider gap, since a charge whose orbital lies in the bands of amorphous ZrO₂ can't be kept on it here."], "conventions": "Edges, levels and orbitals count from each functional's own valence edge of amorphous ZrO₂, where that layer comes nearest to the defect. A formation energy has the Fermi level there, and exchanges atoms with O₂ molecules. Atoms keep their numbers in the clean stack. The near atoms' places count from the defect's centre, with z across the layers. Each is at its periodic image nearest that, so a bond may cross the cell's edge. An IAO charge is an atom's charge in our DFT code's intrinsic atomic orbitals. A distortion includes any shift of whole layers against each other, which so small a cell can exaggerate.", "the_site_in_the_clean_stack_in_HSE06": {"atoms": [{"atom": "O159", "bonds_angstrom": ["Si 1.611", "Si 1.622"], "bond_angles_degrees": [146.0], "iao_charge": -0.92}], "distances_between_its_neighbours_angstrom": [3.09]}, "band_edges_eV": {"HSE06": {"amorphous ZrO₂": {"valence": 0.0, "conduction": 5.06}, "amorphous SiO₂": {"valence": -0.5, "conduction": 6.98}}, "HISS": {"amorphous ZrO₂": {"valence": 0.0, "conduction": 5.85}, "amorphous SiO₂": {"valence": -0.62, "conduction": 7.93}}, "TASK": {"amorphous ZrO₂": {"valence": 0.0, "conduction": 4.67}, "amorphous SiO₂": {"valence": -0.49, "conduction": 8.0}}, "r²SCAN": {"amorphous ZrO₂": {"valence": 0.0, "conduction": 3.99}, "amorphous SiO₂": {"valence": -0.4, "conduction": 5.96}}}, "lowest held charges as the Fermi level rises through the gap of amorphous ZrO₂": {"HSE06": ["+2", "0"], "HISS": ["+2", "0"], "TASK": ["+2", "0"], "r²SCAN": ["+2", "0"]}, "charge_transition_levels": [{"charges": "+2/+1", "eV": {"HSE06": 3.08, "HISS": 3.65, "TASK": 2.6, "r²SCAN": 2.25}, "against amorphous ZrO₂": {"in the gap": ["HSE06", "HISS", "TASK", "r²SCAN"]}, "in_HSE06": {"both_charges_can_be_the_lowest": false, "from the edges of amorphous ZrO₂, eV": {"over_valence": 3.08, "under_conduction": 1.98}, "from the edges of amorphous SiO₂, eV": {"over_valence": 3.58, "under_conduction": 3.89}, "at the fixed atoms of charge +2": {"vertical_level_eV": 5.23, "relaxation_energy_eV": 2.15}, "at the fixed atoms of charge +1": {"vertical_level_eV": 0.79, "relaxation_energy_eV": 2.29}, "eV in a cell of twice the area": 3.33}}, {"charges": "+2/0", "eV": {"HSE06": 2.19, "HISS": 2.73, "TASK": 1.87, "r²SCAN": 1.44}, "against amorphous ZrO₂": {"in the gap": ["HSE06", "HISS", "TASK", "r²SCAN"]}, "in_HSE06": {"both_charges_can_be_the_lowest": true, "mass_weighted_distortion_angstrom_root_u": 15.4, "note": "The two charges differ in their bonds, so the distortion and any relaxation energy include that rebonding, which may have a barrier.", "from the edges of amorphous ZrO₂, eV": {"over_valence": 2.19, "under_conduction": 2.87}, "from the edges of amorphous SiO₂, eV": {"over_valence": 2.69, "under_conduction": 4.78}, "eV in a cell of twice the area": 2.3}}, {"charges": "+1/0", "eV": {"HSE06": 1.3, "HISS": 1.81, "TASK": 1.14, "r²SCAN": 0.64}, "against amorphous ZrO₂": {"in the gap": ["HSE06", "HISS", "TASK", "r²SCAN"]}, "in_HSE06": {"both_charges_can_be_the_lowest": false, "mass_weighted_distortion_angstrom_root_u": 13.3, "note": "The two charges differ in their bonds, so the distortion and any relaxation energy include that rebonding, which may have a barrier.", "from the edges of amorphous ZrO₂, eV": {"over_valence": 1.3, "under_conduction": 3.76}, "from the edges of amorphous SiO₂, eV": {"over_valence": 1.8, "under_conduction": 5.67}, "eV in a cell of twice the area": 1.26}}], "U = E(q+1) + E(q−1) − 2E(q), in eV, by q": {"+1": {"HSE06": -1.78, "HISS": -1.84, "TASK": -1.46, "r²SCAN": -1.61}}, "charge_states": [{"charge": "+2", "formation_energy_eV": {"HSE06": 1.17, "HISS": 0.51, "r²SCAN": 2.85}, "in_HSE06": {"net_spin_moment_mu_B": 0, "atoms": [{"atom": "Si133", "bonds_angstrom": {"O199": 1.576, "O57": 1.585, "O68": 1.639, "O174": 1.778}, "bond_angles_degrees": [85.1, 104.5, 112.7, 114.3, 116.5, 120.4], "iao_charge": 1.84, "iao_charge_in_the_clean_stack": 1.85}, {"atom": "Si135", "bonds_angstrom": {"O158": 1.541, "O117": 1.553, "O41": 1.556}, "bond_angles_degrees": [117.2, 120.7, 122.0], "iao_charge": 1.92, "iao_charge_in_the_clean_stack": 1.85}], "distances_across_the_defect_angstrom": {"Si133–Si135": 4.73}, "new_bonds_angstrom": {"Si133–O174": 1.78}, "largest_move_of_a_host_atom_angstrom": {"within 5 Å": 0.9, "beyond": 0.55}, "localised_orbitals": [{"eV": 4.84, "spin": "both", "filling": 0.0, "share_on_the_near_atoms": 0.79, "largest_shares": {"Si135": 0.38, "O117": 0.11, "O158": 0.09, "O41": 0.09}}], "included_correction_for_periodic_images_eV": 0.57, "near_atoms_angstrom": {"O68": [0.51, 1.63, -1.67], "Si133": [-0.08, 2.43, -0.36], "Si135": [1.22, -2.12, -0.51], "O57": [-1.52, 2.08, 0.2], "O158": [2.39, -1.13, -0.65], "O117": [0.7, -2.59, 0.88], "O199": [0.97, 2.68, 0.78], "O169": [-0.53, -1.14, 2.71], "O96": [2.12, -0.96, 2.18], "Si127": [0.82, -1.93, 2.43], "O93": [-2.73, 0.31, -1.66], "O41": [0.52, -2.6, -1.82], "O66": [-1.96, -2.18, -1.47], "Si142": [-0.98, -3.11, -2.3], "Si132": [1.51, 2.9, 2.33], "O174": [-0.37, 3.76, -1.5], "Si147": [3.87, -0.74, -1.24], "Si143": [-2.97, 2.85, 0.43]}}, "change of HSE06's formation energy in a cell of twice the area, eV": -0.23, "higher_forms_without_the_electronic_search": {"r²SCAN": [{"eV_higher": 0.07, "net_spin_moment_mu_B": 0, "new_bonds_angstrom": {"Si133–O190": 1.82}}]}}, {"charge": "+1", "formation_energy_eV": {"HSE06": 4.25, "HISS": 4.16, "r²SCAN": 5.1}, "in_HSE06": {"net_spin_moment_mu_B": 1, "atoms": [{"atom": "Si133", "bonds_angstrom": {"O199": 1.582, "O57": 1.588, "O68": 1.636, "O174": 1.783}, "bond_angles_degrees": [84.9, 103.8, 111.9, 115.0, 116.3, 121.5], "iao_charge": 1.83, "iao_charge_in_the_clean_stack": 1.85}, {"atom": "Si135", "bonds_angstrom": {"O158": 1.601, "O41": 1.631, "O117": 1.636}, "bond_angles_degrees": [107.4, 108.5, 110.5], "iao_charge": 1.39, "iao_charge_in_the_clean_stack": 1.85}], "distances_across_the_defect_angstrom": {"Si133–Si135": 4.14}, "new_bonds_angstrom": {"Si133–O174": 1.78}, "largest_move_of_a_host_atom_angstrom": {"within 5 Å": 0.81, "beyond": 0.58}, "hirshfeld_spins": {"Si135": 0.65}, "hyperfine_couplings_MHz": [{"atom": "Si135", "isotope": "Si-29", "isotropic": -1046.8, "principal_values": [-1160.8, -990.1, -989.4]}, {"atom": "O158", "isotope": "O-17", "isotropic": -85.5, "principal_values": [-102.8, -77.4, -76.1]}, {"atom": "O117", "isotope": "O-17", "isotropic": -47.6, "principal_values": [-76.1, -33.9, -32.8]}, {"atom": "O41", "isotope": "O-17", "isotropic": -44.5, "principal_values": [-66.5, -33.8, -33.0]}], "localised_orbitals": [{"eV": 2.02, "spin": "up", "filling": 1.0, "share_on_the_near_atoms": 0.97, "largest_shares": {"Si135": 0.6, "O117": 0.11}}, {"eV": 5.29, "spin": "down", "filling": 0.0, "share_on_the_near_atoms": 0.8, "largest_shares": {"Si135": 0.44, "O117": 0.07}}], "included_correction_for_periodic_images_eV": 0.14, "near_atoms_angstrom": {"Si135": [0.83, -1.63, -0.46], "O68": [0.55, 1.66, -1.7], "Si133": [-0.04, 2.42, -0.38], "O57": [-1.49, 2.09, 0.18], "O158": [2.34, -1.12, -0.63], "O117": [0.69, -2.57, 0.87], "O199": [1.0, 2.66, 0.78], "O169": [-0.49, -1.13, 2.78], "O41": [0.48, -2.54, -1.77], "Si127": [0.81, -1.97, 2.38], "O93": [-2.74, 0.28, -1.67], "O96": [2.14, -0.99, 2.25], "O66": [-2.06, -2.26, -1.51], "Si142": [-0.94, -3.09, -2.28], "Si132": [1.52, 2.88, 2.33], "Si147": [3.77, -0.77, -1.22], "O174": [-0.32, 3.78, -1.49], "Si143": [-2.93, 2.85, 0.42]}}, "change of HSE06's formation energy in a cell of twice the area, eV": 0.02, "higher_forms_without_the_electronic_search": {"HSE06": [{"eV_higher": 0.21, "net_spin_moment_mu_B": 1}], "r²SCAN": [{"eV_higher": 0.04, "net_spin_moment_mu_B": 1, "new_bonds_angstrom": {"Si133–O174": 1.79}}, {"eV_higher": 0.08, "net_spin_moment_mu_B": 1, "new_bonds_angstrom": {"Si133–O190": 1.83}}, {"eV_higher": 0.18, "net_spin_moment_mu_B": 1}]}}, {"charge": "0", "formation_energy_eV": {"HSE06": 5.56, "HISS": 5.98, "r²SCAN": 5.73}, "in_HSE06": {"net_spin_moment_mu_B": 0, "atoms": [{"atom": "Si133", "bonds_angstrom": {"O57": 1.631, "O68": 1.635, "O199": 1.645, "Si135": 2.435}, "bond_angles_degrees": [101.8, 104.8, 106.7, 110.5, 114.3, 118.3], "iao_charge": 1.38, "iao_charge_in_the_clean_stack": 1.85}, {"atom": "Si135", "bonds_angstrom": {"O158": 1.602, "O41": 1.619, "O117": 1.64, "Si133": 2.435}, "bond_angles_degrees": [101.0, 105.5, 106.1, 107.5, 112.0, 123.5], "iao_charge": 1.42, "iao_charge_in_the_clean_stack": 1.85}], "distances_across_the_defect_angstrom": {"Si133–Si135": 2.43}, "new_bonds_angstrom": {"Si133–Si135": 2.43}, "largest_move_of_a_host_atom_angstrom": {"within 5 Å": 0.56, "beyond": 0.17}, "localised_orbitals": [{"eV": 0.22, "spin": "both", "filling": 1.0, "share_on_the_near_atoms": 0.91, "largest_shares": {"Si133": 0.24, "Si135": 0.22, "O158": 0.1, "O117": 0.08}}], "included_correction_for_periodic_images_eV": 0.0, "near_atoms_angstrom": {"Si135": [0.63, -0.97, -0.35], "Si133": [0.14, 1.41, -0.14], "O117": [0.37, -2.06, 0.85], "O57": [-1.37, 1.85, 0.28], "O41": [-0.03, -1.62, -1.68], "O158": [2.22, -0.93, -0.58], "O68": [0.5, 1.95, -1.65], "O199": [1.13, 2.21, 0.9], "Si127": [0.73, -1.85, 2.42], "O169": [-0.41, -0.91, 3.01], "O96": [2.18, -1.05, 2.33], "O93": [-2.82, 0.32, -1.84], "Si142": [-1.01, -2.78, -2.21], "Si143": [-2.7, 2.75, 0.48], "Si147": [3.64, -0.7, -1.23], "Si132": [1.61, 2.71, 2.35], "O66": [-2.51, -2.29, -2.06]}}, "change of HSE06's formation energy in a cell of twice the area, eV": -0.02, "higher_forms_without_the_electronic_search": {"r²SCAN": [{"eV_higher": 3.55, "net_spin_moment_mu_B": 0, "new_bonds_angstrom": {"Si133–O174": 1.78}}]}}], "to_add_to_HSE06's_formation_energies_eV": {"with O from amorphous SiO₂ that is in equilibrium with the element Si": -4.29}, "agreement_of_the_functionals": {"formation_energies_of_one_sign": "3 of 3"}, "run_times": ["r²SCAN relaxation in our DFT code, 19 runs (224 to 225 atoms): 62 to 704 s each on 16 vCPUs (AMD EPYC, AMD EPYC 9755, Intel Xeon, Intel Xeon 6975P-C).", "search of the defect's forms with the learned potential PET-MAD, 2 runs (224 atoms): 264 to 319 s each on 16 vCPUs (AMD EPYC).", "r²SCAN single point with a search for lower states in our DFT code, 4 runs (224 to 225 atoms): 162 to 248 s each on 16 vCPUs (AMD EPYC).", "r²SCAN rough single points on the proposed forms in our DFT code, 2 runs (224 atoms): 150 to 398 s each on 16 vCPUs (AMD EPYC, Intel Xeon).", "r²SCAN relaxation in our DFT code (224 atoms): 15 s on one H100.", "relaxations with a learned potential, and not DFT, 6 runs (224 atoms): 7 to 15 s each on one shared H100.", "HSE06 relaxation in our DFT code, 5 runs (224 to 225 atoms): 374 to 1,458 s each on 16 vCPUs (AMD EPYC, Intel Xeon).", "HSE06 single point with a search for lower states in our DFT code, 4 runs (224 to 225 atoms): 636 to 5,009 s each on 32 vCPUs (AMD EPYC, Intel Xeon).", "HSE06 single point with a search for lower states in our DFT code, 3 runs (224 atoms): 38 to 45 s each on one H100.", "HISS single point with a search for lower states in our DFT code, 4 runs (224 to 225 atoms): 547 to 1,902 s each on 32 vCPUs (AMD EPYC, Intel Xeon).", "TASK single point with a search for lower states in our DFT code, 4 runs (224 to 225 atoms): 143 to 250 s each on 16 vCPUs (AMD EPYC, Intel Xeon).", "HSE06 relaxation in our DFT code (450 atoms): 30 s on one H200.", "HSE06 relaxation in our DFT code, 3 runs (449 atoms): 47 to 108 s each on one H100."]}